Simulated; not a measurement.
{"formula": "Bi4MgO8", "space_group": "P-1", "property": "electronic permittivity and Born charges", "method": {"name": "HSE06 perturbation theory, with the ions held, on the structure from r²SCAN", "program": "dft", "known_error": "In our tests of HSE06 on 19 crystals without moments, the electronic permittivity was typically 2% from the measured one, and at worst 35% too low."}, "notes": ["The indices and the reflectance, at normal incidence, hold well below the gap and above the vibrations, and the polarisability is by Clausius and Mossotti's relation. A single permittivity is a mean over directions, and the single index and the reflectance follow from the mean electronic permittivity. The principal indices are listed lowest first, and the birefringence is their spread.", "Tensors have x along a and y in the plane of a and b, and a Born tensor is that of the atom at its site's listed position, with a row for each direction of the field. An element's sites are numbered in the structure's order.", "The structure's stability wasn't tested in HSE06.", "The values leave out spin–orbit coupling."], "caution": "Some of these results are doubtful; see the notes after them.", "values": {"electronic_permittivity": 5.8, "refractive_index": 2.41, "principal_refractive_indices": [2.314, 2.389, 2.517], "birefringence": 0.203, "reflectance_below_the_gap": 0.171, "electronic_polarisability_Å3_per_formula_unit": 29.1, "electronic_permittivity_tensor": [[5.92, -0.35, 0.2], [-0.35, 5.59, -0.23], [0.2, -0.23, 5.88]], "born_charges_e": [{"site": "Bi1", "mean": 5.06, "tensor": [[4.98, -1.47, 0.43], [-0.28, 4.9, 0.51], [0.17, 0.25, 5.28]]}, {"site": "Bi2", "mean": 5.08, "tensor": [[3.94, -1.37, 0.21], [-1.42, 4.44, -0.33], [1.02, 0.08, 6.87]]}, {"site": "Bi3", "mean": 4.5, "tensor": [[4.99, 0.58, 0.45], [0.06, 4.28, -0.69], [0.08, -0.79, 4.25]]}, {"site": "Mg", "mean": 2.01, "tensor": [[2.17, 0.37, 0.24], [-0.08, 2.32, 0.11], [0.06, -0.05, 1.55]]}, {"site": "O1", "mean": -2.43, "tensor": [[-2.51, 1.08, 0.38], [0.9, -2.02, -0.18], [0.04, 0.01, -2.75]]}, {"site": "O2", "mean": -2.56, "tensor": [[-2.48, -0.31, -0.54], [-0.25, -2.74, 0.33], [-0.8, 0.33, -2.46]]}, {"site": "O3", "mean": -2.85, "tensor": [[-2.69, 0.91, 0.25], [1.17, -1.94, 0], [0.59, -0.23, -3.92]]}, {"site": "O4", "mean": -2.75, "tensor": [[-2.85, -1.03, -0.97], [-0.99, -3.42, 0.4], [-0.54, 0.53, -1.97]]}]}, "structure": {"cell": {"a": 6.262, "b": 6.27, "c": 6.454, "alpha": 110.5, "beta": 111.82, "gamma": 104.56}, "sites": [["Bi", "1a", 0, 0, 0], ["Bi", "1f", 0.5, 0, 0.5], ["Bi", "2i", 0.2978, 0.4944, 0.7212], ["Mg", "1c", 0, 0.5, 0], ["O", "2i", 0.0048, 0.6644, 0.7684], ["O", "2i", 0.0466, 0.8475, 0.2528], ["O", "2i", 0.3984, 0.6381, 0.1327], ["O", "2i", 0.4153, 0.1889, 0.2351]], "relaxed_in": "r²SCAN", "starting_structure": "a calculated one from the Materials Project"}, "ground_state": {"method": "r²SCAN", "program": "dft", "energy_above_hull_meV_per_atom": 89, "magnetic_order": "none"}, "notes_on_the_results": {"notes": ["Where the gap without exact exchange is narrow or closed, as it is here, HSE06's electronic permittivity can be far off. In our test on PbS, as HSE06 relaxed it, it was 24% too low.", "The remaining notes are on the crystal's structure and ground state.", "Learned potentials relaxed some other structures of this formula and put them higher, and DFT didn't calculate them, so one may still be lower.", "At its size, the gap in r²SCAN is typically 20 to 40% too narrow, by our tests, and can be under half the real one."]}, "run_times": {"this_property": ["HSE06 single point (13 atoms, 48 k-points): 26 s on 16 vCPUs (AMD EPYC).", "HSE06 DFPT permittivity and Born charges with their ground state (13 atoms, 48 k-points, 4×4×4 k-mesh for the field's response in a reduced basis, 8×8×8 k-mesh for the sum of the electric susceptibility, 2×2×2 k-mesh for the exact exchange in that response): 22 min on 32 vCPUs (AMD EPYC).", "Together these used 12 vCPU-hours."]}}